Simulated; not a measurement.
{"formula": "CeB6", "space_group": "Pm-3m", "property": "magnetic ground state among collinear orders", "method": {"name": "r²SCAN", "program": "dft", "known_error": "On compounds of Ce, Yb and the actinides in our tests, it told rightly whether a magnet has a net moment or is an antiferromagnet in 29 of 41, and gave moments to 30 of 43 that have no magnetic order."}, "notes": ["The moments are spins alone, and a site's is that within a sphere whose radius is about 0.4 of its atom's shortest bond.", "r²SCAN leaves the 4f electron of trivalent Ce at the Fermi level, which can make an insulator a metal. A partly filled 4f shell has several states in r²SCAN, and a calculation can end in one that is up to 0.1 eV per atom above the lowest.", "r²SCAN can give a metal moments that are too large, or that the real one lacks, and can choose the wrong order.", "The moment on Ce is the spin alone, without the orbital moment, which opposes the spin and is usually larger."], "caution": "Some of these results are doubtful; see the notes after them.", "structure": {"cell": {"a": 4.127}, "sites": [["Ce", "1a", 0, 0, 0], ["B", "6f", 0.1993, 0.5, 0.5]], "relaxed_in": "r²SCAN", "starting_structure": "a measured one from the Crystallography Open Database"}, "values": {"magnetic_order": "antiferromagnetic", "kind_of_order_is_decided_in_this_method": false, "net_moment_μB_per_formula_unit": 0.0, "site_moments_μB": {"Ce": [0.95, -0.95]}, "list_of_orders": [{"order": "the ground state's order (spins opposed in 2/3 of the Ce–Ce pairs at 4.12 Å)", "energy_meV_per_magnetic_atom": -159}, {"order": "spins opposed in 1/3 of the Ce–Ce pairs at 4.12 Å", "energy_meV_per_magnetic_atom": -135}, {"order": "parallel spins with another filling of the orbitals", "energy_meV_per_magnetic_atom": -25}, {"order": "parallel spins", "energy_meV_per_magnetic_atom": 0}]}, "measured": ["The measured magnetic order is antiferromagnetic, with k = (1/4, 1/4, 0) and (1/4, 1/4, 1/2), by neutron diffraction, at low temperature (quoted by Portnichenko et al., arXiv:2005.07528, 2020).", "A real order can be non-collinear, or repeat over a longer distance than any of the few arrangements that are calculated."], "ground_state": {"method": "r²SCAN", "program": "dft", "energy_above_hull_meV_per_atom": 0}, "notes_on_the_results": {"notes": ["By their coarse meshes of k-points, the list's energies can be several meV off.", "The magnetic order is undecided, since the states that were compared may fill their orbitals differently. The values are for the one that ends lowest. Spins are opposed in 2/3 of the Ce–Ce pairs at 4.13 Å and in 2/3 at 5.84 Å. The spins form alternating (110) layers, 2.9 Å apart.", "This is the lowest state found from five collinear starts. The list's distances and energies, per Ce, are from rougher runs with fewer k-points, on the structure relaxed from parallel spins. With the two compared states relaxed and with the full k-points, this state lies 140 meV per Ce below the state that is the list's zero. The list leaves out the state without moments, which lies at +48.", "Started afresh as the opposed orders were, parallel spins lie at −112 meV per Ce too, with another filling of the orbitals. So the differences from parallel spins in the list aren't couplings of the spins, and the order is in doubt."]}}